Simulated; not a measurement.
{"formula": "Cs2AgTaS4", "space_group": "Fddd", "property": "infrared spectrum", "method": {"name": "r²SCAN+rVV10, from the harmonic vibrations at Γ and the Born charges, with the response to a field in r²SCAN", "program": "dft", "known_error": "In our tests of r²SCAN on 200 measured infrared and Raman lines of 41 crystals, half of the frequencies were within 1.6% and nine in ten within 7%, soft ones worst, but no intensity was compared with a measurement."}, "notes": ["By symmetry, the optical modes are 4Ag + 6B1g + 7B2g + 7B3g, seen in Raman spectra alone; 5B1u + 6B2u + 6B3u, seen in infrared spectra alone; and 4Au, seen in neither.", "Only a few kinds of bond are examined in naming a mode's motion, so it may also stretch others.", "The lines are at their harmonic, transverse frequencies. Stability away from Γ wasn't calculated. Intensities are areas, averaged over directions and for a mole of the formula as it's written. A relative one has the largest as 100, and is null where symmetry forbids the line. Brackets give the direction of the field that is absorbed. Only the main shares of the kinetic energy are given.", "The values leave out spin–orbit coupling.", "The remaining notes are on the crystal's structure and ground state.", "r²SCAN+rVV10 puts Cu's and Ag's filled d levels too high, so such a compound's gap is typically 0.6 to 1.1 eV too narrow, and can close."], "caution": "Some of these results are doubtful; see the notes after them.", "structure": {"origin_choice": 2, "cell": {"a": 5.954, "b": 14.031, "c": 24.372}, "sites": [["Cs", "16g", 0.125, 0.125, 0.4452], ["Ag", "8a", 0.125, 0.125, 0.125], ["Ta", "8b", 0.125, 0.125, 0.625], ["S", "32h", 0.0907, 0.2789, 0.9297]], "relaxed_in": "r²SCAN+rVV10", "starting_structure": "a measured one from the Crystallography Open Database"}, "values": {"infrared_active_lines": 17, "strongest_line_cm-1": 397, "its_intensity_km_per_mol": 384, "total_intensity_km_per_mol": 1089, "highest_polar_longitudinal_frequency_cm-1": 421, "lines": [{"frequency_cm-1": 15, "symmetry": "B3g", "relative_intensity": null, "raman_active": true, "kinetic_energy": "Cs 74%"}, {"frequency_cm-1": 23, "symmetry": "B2g", "relative_intensity": null, "raman_active": true, "kinetic_energy": "Ta 28%, Ag 28%, Cs 24%"}, {"frequency_cm-1": 27, "symmetry": "B3g", "relative_intensity": null, "raman_active": true, "kinetic_energy": "Cs 31%, Ta 30%, S 23%"}, {"frequency_cm-1": 38, "symmetry": "B2g", "relative_intensity": null, "raman_active": true, "kinetic_energy": "Cs 96%"}, {"frequency_cm-1": 40, "symmetry": "B2u (∥ b)", "relative_intensity": 1, "raman_active": false, "kinetic_energy": "Cs 85%"}, {"frequency_cm-1": 40, "symmetry": "B3u (∥ a)", "relative_intensity": 2, "raman_active": false, "kinetic_energy": "Cs 83%"}, {"frequency_cm-1": 40, "symmetry": "B1g", "relative_intensity": null, "raman_active": true, "kinetic_energy": "Ag 73%"}, {"frequency_cm-1": 51, "symmetry": "B1u (∥ c)", "relative_intensity": 0, "raman_active": false, "kinetic_energy": "Ag 73%, Cs 15%"}, {"frequency_cm-1": 59, "symmetry": "B1g", "relative_intensity": null, "raman_active": true, "kinetic_energy": "Cs 79%"}, {"frequency_cm-1": 62, "symmetry": "Ag", "relative_intensity": null, "raman_active": true, "kinetic_energy": "Cs 99%"}, {"frequency_cm-1": 65, "symmetry": "B2u (∥ b)", "relative_intensity": 0, "raman_active": false, "kinetic_energy": "Ag 64%, Cs 18%"}, {"frequency_cm-1": 66, "symmetry": "B2g", "relative_intensity": null, "raman_active": true, "kinetic_energy": "Ag 60%, Ta 17%"}, {"frequency_cm-1": 68, "symmetry": "B3u (∥ a)", "relative_intensity": 5, "raman_active": false, "kinetic_energy": "Cs 71%"}, {"frequency_cm-1": 70, "symmetry": "Au", "relative_intensity": null, "raman_active": false, "kinetic_energy": "Cs 99%"}, {"frequency_cm-1": 71, "symmetry": "B1g", "relative_intensity": null, "raman_active": true, "kinetic_energy": "Ta 50%, S 25%, Cs 17%"}, {"frequency_cm-1": 74, "symmetry": "B3g", "relative_intensity": null, "raman_active": true, "kinetic_energy": "Cs 81%"}, {"frequency_cm-1": 76, "symmetry": "B1u (∥ c)", "relative_intensity": 11, "raman_active": false, "kinetic_energy": "Cs 45%, Ta 37%, S 16%"}, {"frequency_cm-1": 77, "symmetry": "B2u (∥ b)", "relative_intensity": 11, "raman_active": false, "kinetic_energy": "Cs 57%, Ta 28%, S 15%"}, {"frequency_cm-1": 79, "symmetry": "B2g", "relative_intensity": null, "raman_active": true, "kinetic_energy": "Cs 69%, Ta 19%"}, {"frequency_cm-1": 83, "symmetry": "B3u (∥ a)", "relative_intensity": 0, "raman_active": false, "kinetic_energy": "S 94%"}, {"frequency_cm-1": 87, "symmetry": "B3g", "relative_intensity": null, "raman_active": true, "kinetic_energy": "S 85%"}, {"frequency_cm-1": 136, "symmetry": "B3u (∥ a)", "relative_intensity": 1, "raman_active": false, "kinetic_energy": "Ag 64%, Ta 25%"}, {"frequency_cm-1": 137, "symmetry": "B3g", "relative_intensity": null, "raman_active": true, "kinetic_energy": "Ag 63%, Ta 26%"}, {"frequency_cm-1": 149, "symmetry": "B1g", "relative_intensity": null, "raman_active": true, "kinetic_energy": "S 86%"}, {"frequency_cm-1": 149, "symmetry": "B1u (∥ c)", "relative_intensity": 1, "raman_active": false, "kinetic_energy": "S 85%"}, {"frequency_cm-1": 153, "symmetry": "B2u (∥ b)", "relative_intensity": 1, "raman_active": false, "kinetic_energy": "S 85%"}, {"frequency_cm-1": 156, "symmetry": "B2g", "relative_intensity": null, "raman_active": true, "kinetic_energy": "S 84%"}, {"frequency_cm-1": 168, "symmetry": "Ag", "relative_intensity": null, "raman_active": true, "kinetic_energy": "S 99%"}, {"frequency_cm-1": 172, "symmetry": "Au", "relative_intensity": null, "raman_active": false, "kinetic_energy": "S 100%"}, {"frequency_cm-1": 199, "symmetry": "B1u (∥ c)", "relative_intensity": 5, "raman_active": false, "kinetic_energy": "S 91%"}, {"frequency_cm-1": 202, "symmetry": "B2u (∥ b)", "relative_intensity": 5, "raman_active": false, "kinetic_energy": "S 91%"}, {"frequency_cm-1": 202, "symmetry": "B1g", "relative_intensity": null, "raman_active": true, "kinetic_energy": "S 92%"}, {"frequency_cm-1": 202, "symmetry": "B2g", "relative_intensity": null, "raman_active": true, "kinetic_energy": "S 91%"}, {"frequency_cm-1": 246, "symmetry": "B3g", "relative_intensity": null, "raman_active": true, "kinetic_energy": "S 82%"}, {"frequency_cm-1": 246, "symmetry": "B3u (∥ a)", "relative_intensity": 23, "raman_active": false, "kinetic_energy": "S 82%"}, {"frequency_cm-1": 253, "symmetry": "Ag", "relative_intensity": null, "raman_active": true, "kinetic_energy": "S 100%"}, {"frequency_cm-1": 253, "symmetry": "Au", "relative_intensity": null, "raman_active": false, "kinetic_energy": "S 100%"}, {"frequency_cm-1": 397, "symmetry": "B3u (∥ a)", "relative_intensity": 100, "raman_active": false, "kinetic_energy": "S 80%, Ta 19%", "motion": "stretches Ta–S"}, {"frequency_cm-1": 402, "symmetry": "B3g", "relative_intensity": null, "raman_active": true, "kinetic_energy": "S 81%, Ta 19%", "motion": "stretches Ta–S"}, {"frequency_cm-1": 403, "symmetry": "B2u (∥ b)", "relative_intensity": 66, "raman_active": false, "kinetic_energy": "S 79%, Ta 21%", "motion": "stretches Ta–S"}, {"frequency_cm-1": 407, "symmetry": "B1u (∥ c)", "relative_intensity": 49, "raman_active": false, "kinetic_energy": "S 79%, Ta 21%", "motion": "stretches Ta–S"}, {"frequency_cm-1": 408, "symmetry": "B2g", "relative_intensity": null, "raman_active": true, "kinetic_energy": "S 79%, Ta 20%", "motion": "stretches Ta–S"}, {"frequency_cm-1": 420, "symmetry": "B1g", "relative_intensity": null, "raman_active": true, "kinetic_energy": "S 80%, Ta 19%", "motion": "stretches Ta–S"}, {"frequency_cm-1": 427, "symmetry": "Au", "relative_intensity": null, "raman_active": false, "kinetic_energy": "S 100%", "motion": "stretches Ta–S"}, {"frequency_cm-1": 428, "symmetry": "Ag", "relative_intensity": null, "raman_active": true, "kinetic_energy": "S 100%", "motion": "stretches Ta–S"}]}, "ground_state": {"method": "r²SCAN+rVV10", "program": "dft", "energy_above_hull_meV_per_atom": 0, "magnetic_order": "none"}, "notes_on_the_results": {"notes": ["The Born charges, as means over directions and each element's atoms, are 1.34 for Cs, 0.40 for Ag, 2.35 for Ta and −1.36 for S. A line's dipole needn't follow from the mean Born charges, since their principal values run from 1.54 to 3.53 for Ta and from −2.43 to −0.65 for S.", "The lowest vibration at Γ, at 15 cm⁻¹, is too near zero to tell whether the crystal would distort."]}, "run_times": {"this_property": ["r²SCAN+rVV10 finite-difference Γ-point phonons with their ground state (16 atoms, 48 k-points): 2.7 min on 16 vCPUs (Intel Xeon).", "r²SCAN DFPT permittivity and Born charges with their ground state (16 atoms, 48 k-points, further k-points of its own for the field's response): 20 s on 16 vCPUs (AMD EPYC).", "Together these used 48 vCPU-minutes."]}}